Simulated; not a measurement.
{"series": "Core levels after adsorption of Si2H6 on the close-packed faces of bare metals", "what_changes": "the metal", "about": "These values are gathered from the members' own records, and the series may have further members that aren't given here. A pair of members is compared in the methods that have both. The methods disagree on it if two put it in opposite orders, each by more than any stated margin, and it's otherwise too close to tell if one is within that margin. Signs are counted likewise. A percentage is null where the mean size is within the margin. Agreement between methods doesn't show that they're right.", "quantities": [{"quantity": "Si 2p3/2 binding energy from the Fermi level, in eV", "methods_and_checks": ["Plane-wave PAW DFT in VASP 6.6.1, as the difference of total energies with and without a core hole, corrected on a surface for the hole's periodic images. Each functional takes the same structure, which r²SCAN+rVV10 in our DFT code relaxed, mostly from a learned potential's proposal. Each element's binding energies are tied to one measured line, so the functionals' agreement on their size shows little, and it's their changes between members that test them. The runs have a frozen core, and on our test molecules r²SCAN's 2p shifts of Al, Si, P and S were on average 6 to 7% larger than all-electron PySCF's, by up to 0.6 eV, and some metals' were off by as large a share or more. A small shift whose initial- and final-state parts nearly cancel can be off by a larger one. A member with unlike atoms of an element gives the sort that its note names. Unless the quantity names an element, that atom can be of another element from one member to the next, as the one that binds comes first. Outside metals each face has its own zero, its vacuum level, so a change of binding energy between faces includes that of their potentials, and spectra wouldn't show it as it stands. Members can differ in their site and coverage, and their own records have the known errors."], "members": [{"member": "bare Co(0001)", "note": "2p3/2 of Si in Si2H6, bonded to 3 H, and to 3 Co of the surface; its own record has a doubt; its sort is unchecked against measurements", "r²SCAN": 99.81, "RPBE": 99.87, "PBEsol": 99.89}, {"member": "bare Cu(111)", "note": "2p3/2 of Si in Si2H6, bonded to 3 H, and to 3 Cu of the surface; its own record has a doubt; its sort is unchecked against measurements", "r²SCAN": 100.02, "RPBE": 100.05, "PBEsol": 100.06}, {"member": "bare Mo(110)", "note": "2p3/2 of Si in Si2H6, bonded to 3 H, and to 3 Mo of the surface; only 1 of the 2 such atoms; its own record has a doubt; its sort is unchecked against measurements", "r²SCAN": 99.89, "RPBE": 99.92, "PBEsol": 99.95}, {"member": "bare W(110)", "note": "2p3/2 of Si in Si2H6, bonded to 3 H, and to 3 W of the surface; only 1 of the 2 such atoms; its own record has a doubt; its sort is unchecked against measurements", "r²SCAN": 99.96, "RPBE": 99.99, "PBEsol": 100.03}], "agreement": {"margin": 0.1, "all methods": {"on_each_member's_sign": {"agree": 4, "disagree": 0}, "on_each_pair's_order": {"agree": 3, "disagree": 0, "too_close_to_tell": 3}}, "RPBE against r²SCAN": {"on_each_member's_sign": {"agree": 4, "disagree": 0}, "on_each_pair's_order": {"agree": 3, "disagree": 0, "too_close_to_tell": 3}, "mean_difference": 0.0375, "mean_absolute_difference_as_percent_of_the_mean_size": 0.0, "mean_absolute_difference_in_changes_between_members_as_percent_of_their_mean_size": 12.9}, "PBEsol against r²SCAN": {"on_each_member's_sign": {"agree": 4, "disagree": 0}, "on_each_pair's_order": {"agree": 3, "disagree": 0, "too_close_to_tell": 3}, "mean_difference": 0.0625, "mean_absolute_difference_as_percent_of_the_mean_size": 0.1, "mean_absolute_difference_in_changes_between_members_as_percent_of_their_mean_size": 18.6}}}, {"quantity": "shift from free Si2H6's Si bonded to 3 H and Si, in eV", "methods_and_checks": ["Plane-wave PAW DFT in VASP 6.6.1, as the difference of total energies with and without a core hole, corrected on a surface for the hole's periodic images. Each functional takes the same structure, which r²SCAN+rVV10 in our DFT code relaxed, mostly from a learned potential's proposal. Each element's binding energies are tied to one measured line, so the functionals' agreement on their size shows little, and it's their changes between members that test them. The runs have a frozen core, and on our test molecules r²SCAN's 2p shifts of Al, Si, P and S were on average 6 to 7% larger than all-electron PySCF's, by up to 0.6 eV, and some metals' were off by as large a share or more. A small shift whose initial- and final-state parts nearly cancel can be off by a larger one. A member with unlike atoms of an element gives the sort that its note names. Unless the quantity names an element, that atom can be of another element from one member to the next, as the one that binds comes first. Outside metals each face has its own zero, its vacuum level, so a change of binding energy between faces includes that of their potentials, and spectra wouldn't show it as it stands. Members can differ in their site and coverage, and their own records have the known errors."], "members": [{"member": "bare Co(0001)", "note": "2p3/2 of Si in Si2H6, bonded to 3 H, and to 3 Co of the surface; counted from free Si2H6's Si bonded to 3 H and Si; its own record has a doubt; its sort is unchecked against measurements", "r²SCAN": -1.75, "RPBE": -1.92, "PBEsol": -1.63}, {"member": "bare Cu(111)", "note": "2p3/2 of Si in Si2H6, bonded to 3 H, and to 3 Cu of the surface; counted from free Si2H6's Si bonded to 3 H and Si; its own record has a doubt; its sort is unchecked against measurements", "r²SCAN": -1.71, "RPBE": -1.92, "PBEsol": -1.64}, {"member": "bare Mo(110)", "note": "2p3/2 of Si in Si2H6, bonded to 3 H, and to 3 Mo of the surface; only 1 of the 2 such atoms; counted from free Si2H6's Si bonded to 3 H and Si; its own record has a doubt; its sort is unchecked against measurements", "r²SCAN": -2.06, "RPBE": -2.21, "PBEsol": -1.93}, {"member": "bare W(110)", "note": "2p3/2 of Si in Si2H6, bonded to 3 H, and to 3 W of the surface; only 1 of the 2 such atoms; counted from free Si2H6's Si bonded to 3 H and Si; its own record has a doubt; its sort is unchecked against measurements", "r²SCAN": -1.7, "RPBE": -1.9, "PBEsol": -1.68}], "agreement": {"margin": 0.1, "all methods": {"on_each_member's_sign": {"agree": 4, "disagree": 0}, "on_each_pair's_order": {"agree": 3, "disagree": 0, "too_close_to_tell": 3}}, "RPBE against r²SCAN": {"on_each_member's_sign": {"agree": 4, "disagree": 0}, "on_each_pair's_order": {"agree": 3, "disagree": 0, "too_close_to_tell": 3}, "mean_difference": -0.182, "mean_absolute_difference_as_percent_of_the_mean_size": 10.1, "mean_absolute_difference_in_changes_between_members_as_percent_of_their_mean_size": 18.8}, "PBEsol against r²SCAN": {"on_each_member's_sign": {"agree": 4, "disagree": 0}, "on_each_pair's_order": {"agree": 3, "disagree": 0, "too_close_to_tell": 3}, "mean_difference": 0.085, "mean_absolute_difference_as_percent_of_the_mean_size": 4.7, "mean_absolute_difference_in_changes_between_members_as_percent_of_their_mean_size": 33.9}}}, {"quantity": "shift from the substrate's own line, of a surface atom that the species has changed, in eV", "methods_and_checks": ["Plane-wave PAW DFT in VASP 6.6.1, as the difference of total energies with and without a core hole, corrected on a surface for the hole's periodic images. Each functional takes the same structure, which r²SCAN+rVV10 in our DFT code relaxed, mostly from a learned potential's proposal. Each element's binding energies are tied to one measured line, so the functionals' agreement on their size shows little, and it's their changes between members that test them. The runs have a frozen core, and on our test molecules r²SCAN's 2p shifts of Al, Si, P and S were on average 6 to 7% larger than all-electron PySCF's, by up to 0.6 eV, and some metals' were off by as large a share or more. A small shift whose initial- and final-state parts nearly cancel can be off by a larger one. A member with unlike atoms of an element gives the sort that its note names. Unless the quantity names an element, that atom can be of another element from one member to the next, as the one that binds comes first. Outside metals each face has its own zero, its vacuum level, so a change of binding energy between faces includes that of their potentials, and spectra wouldn't show it as it stands. Members can differ in their site and coverage, and their own records have the known errors."], "members": [{"member": "bare Co(0001)", "note": "2p3/2 of surface Co bonded to 9 Co, and to 2 Si of the species; its own record has a doubt; its sort is unchecked against measurements", "r²SCAN": 0.07, "RPBE": 0.06, "PBEsol": 0.02}, {"member": "bare Cu(111)", "note": "2p3/2 of surface Cu bonded to 9 Cu, and to 2 Si of the species; its own record has a doubt; its sort is unchecked against measurements", "r²SCAN": 0.7, "RPBE": 0.69, "PBEsol": 0.69}, {"member": "bare Mo(110)", "note": "3d5/2 of surface Mo bonded to H and 10 Mo, and to Si of the species; its own record has a doubt; its sort is unchecked against measurements", "r²SCAN": -0.26, "RPBE": -0.27, "PBEsol": -0.28}, {"member": "bare W(110)", "note": "4f7/2 of surface W bonded to H and 10 W, and to Si of the species; its own record has a doubt; its sort is unchecked against measurements", "r²SCAN": -0.33, "RPBE": -0.31, "PBEsol": -0.32}], "agreement": {"margin": 0.1, "all methods": {"on_each_member's_sign": {"agree": 3, "disagree": 0, "too_close_to_tell": 1}, "on_each_pair's_order": {"agree": 5, "disagree": 0, "too_close_to_tell": 1}}, "RPBE against r²SCAN": {"on_each_member's_sign": {"agree": 3, "disagree": 0, "too_close_to_tell": 1}, "on_each_pair's_order": {"agree": 5, "disagree": 0, "too_close_to_tell": 1}, "mean_difference": -0.0025, "mean_absolute_difference_as_percent_of_the_mean_size": 3.7, "mean_absolute_difference_in_changes_between_members_as_percent_of_their_mean_size": 2.6}, "PBEsol against r²SCAN": {"on_each_member's_sign": {"agree": 3, "disagree": 0, "too_close_to_tell": 1}, "on_each_pair's_order": {"agree": 5, "disagree": 0, "too_close_to_tell": 1}, "mean_difference": -0.0175, "mean_absolute_difference_as_percent_of_the_mean_size": 6.6, "mean_absolute_difference_in_changes_between_members_as_percent_of_their_mean_size": 5.6}}}]}